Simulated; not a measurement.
{"formula": "Ta3S5", "space_group": "P1", "property": "vacancy", "of": {"defect": "S vacancy", "site": ["S", "1a", 0.9029, 0.5516, 0.2956], "charge": 0}, "method": {"name": "r²SCAN supercell, relaxed in a fixed cell", "program": "dft", "known_error": "In 25 pure metals the vacancy's energy was 0.3 eV from the measured one on average and up to 1.1 eV off; no alloy or metallic compound was checked, and of magnetic compounds only two oxides, whose O vacancies were 0.3 and 0.9 eV too high."}, "notes": ["It is in a supercell of 64 atoms that repeats every 10.3 Å.", "In the compound the chemical potential of S is at most its element's, and wherever it is lower, the vacancy costs less by as much.", "An element's sites are numbered in the order in which the structure lists them.", "The values leave out spin–orbit coupling."], "caution": "The crystal's structure or ground state is in some doubt; see the notes after the results.", "values": {"formation_energy_with_its_atom_put_in_its_element_eV": 3.28, "the_same_with_no_atom_moved_eV": 3.44, "element_as": "orthorhombic S₈ (space group Fddd)", "change_of_net_moment_muB": 0.0}, "structure": {"cell": {"a": 5.796, "b": 7.132, "c": 7.891, "alpha": 108.34, "beta": 97.19, "gamma": 105.59}, "sites": [["Ta", "1a", 0, 0, 0], ["Ta", "1a", 0.0739, 0.3143, 0.78], ["Ta", "1a", 0.1974, 0.3949, 0.3997], ["Ta", "1a", 0.4051, 0.7927, 0.7963], ["Ta", "1a", 0.5998, 0.1948, 0.1924], ["Ta", "1a", 0.8027, 0.5905, 0.5953], ["S", "1a", 0.0356, 0.6508, 0.91], ["S", "1a", 0.1034, 0.9507, 0.6907], ["S", "1a", 0.2348, 0.0425, 0.2973], ["S", "1a", 0.303, 0.3566, 0.093], ["S", "1a", 0.451, 0.4371, 0.7016], ["S", "1a", 0.5007, 0.7469, 0.4939], ["S", "1a", 0.6341, 0.8428, 0.0991], ["S", "1a", 0.7022, 0.1538, 0.8893], ["S", "1a", 0.8192, 0.2231, 0.4875], ["S", "1a", 0.9029, 0.5516, 0.2956]], "relaxed_in": "r²SCAN", "starting_structure": "a guess, made by putting other elements into another crystal's structure, and relaxing or resizing it with learned potentials"}, "ground_state": {"method": "r²SCAN", "program": "dft", "energy_above_hull_meV_per_atom": 0, "magnetic_order": "none"}, "notes_on_the_results": {"notes": ["Of the sites that DFT relaxed, the cheapest is S10.", "Relaxing moves the nearest atoms: 3 Ta by 0.02 Å outwards on average.", "A learned potential (PET-OMat) gave DFT its first guesses, and found no other low minimum by pushing the atoms around this vacancy. Also relaxed: S6, 0.02 eV higher (its largest move is Ta's 0.09 Å); S3, 0.16 eV higher (its largest move is S's 0.09 Å); S7, 0.17 eV higher (its largest move is S's 0.09 Å); S1, 0.38 eV higher; S9, 0.46 eV higher; S2, 0.49 eV higher; S5, 0.57 eV higher; S4, 0.87 eV higher; S8, 0.89 eV higher. Part of that comparison is only on the relaxation's coarser k-points.", "The remaining notes are on the crystal's structure and ground state.", "The ground state's bands, in r²SCAN, touch or overlap only slightly, and that functional can close a real gap."]}, "run_times": {"this_property": ["The learned potential PET-OMat, relaxations of a supercell with a vacancy (63 atoms, 10 defect positions): 44 s on 16 vCPUs (Intel Xeon).", "r²SCAN relaxation in a fixed cell, 11 runs (18 k-points): from 43 s (63 atoms, 6 steps) to 91 s (63 atoms, 5 steps) on 16 vCPUs, summing to 11 min.", "r²SCAN single point, 34 runs: from 9 s (16 atoms, 72 k-points) to 3.8 min (63 atoms, 140 k-points) on 16 vCPUs (AMD EPYC), summing to 44 min.", "Together these used 15 vCPU-hours.", "Its runs, timed or not, include those on the perfect crystal, but not any shared ones behind its element's energy."]}}